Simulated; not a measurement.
{"formula": "YScO3", "space_group": "P6_3/mmc", "property": "spin–orbit splittings at the band edges", "method": {"name": "r²SCAN with spin–orbit coupling", "program": "dft", "known_error": "In our tests on 11 semiconductors with no atom heavier than tellurium, r²SCAN's split-off energies were typically 5% under the measured ones (in Carrier and Wei, arXiv:cond-mat/0403409), while its gaps are usually too narrow, and its spin splittings have had only one test against measurement (Sakano et al., arXiv:1205.3005)."}, "notes": ["The bands, and so the gap, were made self-consistent with spin–orbit coupling, with no atom moved.", "The crystal has an inversion, which with time reversal keeps every level twofold, so no band's spins are split.", "The remaining notes are on the crystal's structure and ground state.", "The gap in r²SCAN is typically 20 to 30% too narrow, by our tests."], "caution": "The crystal's structure or ground state is in some doubt; see the notes after the results.", "structure": {"cell": {"a": 3.566, "c": 12.27}, "sites": [["Y", "2a", 0, 0, 0], ["Sc", "2c", "1/3", "2/3", 0.25], ["O", "2b", 0, 0, 0.25], ["O", "4f", "1/3", "2/3", 0.0825]], "relaxed_in": "r²SCAN", "starting_structure": "a calculated one from the Materials Project"}, "values": {"r²SCAN_gap_without_the_coupling_eV": 3.73, "r²SCAN_gap_with_the_coupling_eV": 3.73, "valence_top_at": "K", "conduction_bottom_at": "K", "valence_spin_splitting_meV": 0, "valence_spin_splitting_coefficient_α_eV_Å": 0, "conduction_spin_splitting_meV": 0, "conduction_spin_splitting_coefficient_α_eV_Å": 0}, "measured": ["Measured on YScO3 (amorphous): band gap 6.0 eV (film).", "Measured on YScO3 (phase not stated): band gap 5.8 eV (film, co-sputtered on Ge)."], "ground_state": {"method": "r²SCAN", "program": "dft", "energy_above_hull_meV_per_atom": 37, "magnetic_order": "none"}, "notes_on_the_results": {"notes": ["Without the coupling, neither edge is a threefold level that lies clear of the other bands, so no split-off energy is given.", "The remaining notes are on the crystal's structure and ground state.", "Another structure of this formula, one from the Materials Project in space group Pnma, lies 21 meV per atom below the crystal."]}, "run_times": {"this_property": ["r²SCAN+SOC single point with band energies (10 atoms, 98 k-points, with a search for the band edges over many further k-points): 7 s on 16 vCPUs (AMD EPYC)."]}}